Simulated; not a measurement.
{"formula": "Rb2NaMg2H7", "space_group": "I4/mmm", "property": "refractive index and optical absorption", "method": {"name": "r²SCAN by independent particles, moved to HSE06's gap, without excitons, local fields, phonons or spin–orbit coupling", "program": "dft", "known_error": "In our tests on 54 crystals with direct gaps over 1.2 eV, it missed the refractive index measured below the gap by 3% on average, while Abbe numbers were about a quarter too high, and absorption near the edge was often only half the measured."}, "notes": ["Coordinates of k are in the reciprocal axes of the conventional cell.", "The remaining notes are on the crystal's structure and ground state.", "The gap in r²SCAN is typically 20 to 30% too narrow, by our tests."], "structure": {"cell": {"a": 4.02, "c": 21.832}, "sites": [["Rb", "4e", 0, 0, 0.1811], ["Na", "2a", 0, 0, 0], ["Mg", "4e", 0, 0, 0.414], ["H", "2b", 0, 0, 0.5], ["H", "4e", 0, 0, 0.3226], ["H", "8g", 0, 0.5, 0.0849]], "relaxed_in": "r²SCAN", "starting_structure": "a calculated one from the Alexandria database"}, "values": {"refractive_index_at_long_wavelengths": 1.75, "electronic_permittivity": 3.06, "refractive_index_at_589_nm": 1.8, "refractive_index_at_589_nm_by_polarisation": {"across c": 1.8, "along c": 1.79}, "birefringence_at_long_wavelengths": 0.009, "birefringence_at_589_nm": 0.009, "abbe_number": 22, "onset_of_direct_absorption_at_1_per_μm_eV": 4.37, "onset_above_band_gap_eV": 0.15, "onset_of_direct_absorption_at_10_per_μm_eV": 4.87, "direct_absorption_at_589_nm_per_μm": 0, "efficiency_of_an_ideal_solar_cell_0.5_μm_thick_by_direct_absorption_percent": 0.0}, "ground_state": {"method": "r²SCAN", "program": "dft", "energy_above_hull_meV_per_atom": 29, "magnetic_order": "none"}, "notes_on_the_results": {"notes": ["Every transition is moved up by 0.48 eV, which makes the least direct gap 4.36 eV, as in HSE06. The band gap in HSE06 is 4.22 eV, and without phonons nothing is absorbed between the two.", "The transition across r²SCAN's least direct gap, at the zone-boundary point k = (0.5, 0, 0.5), is weak: its Kane energy 2|p|²/m is 0.61 eV, as a mean over polarisations (0.32 across c and 1.2 along c). The first transition at that point whose mean Kane energy is 1 eV or more lies 0.94 eV higher.", "The polarisations' onsets lie close together: their spread, from where one reaches 1 per μm to where all do, is 0.02 eV.", "Up to 11 eV, the mean ε₂, smoothed by 0.1 eV, has peaks of 3.0 at 5.5 eV and 6.3 at 7.6 eV.", "The onsets share the error of HSE06's gap. In our tests on crystals other than halides to which it gave 4 to 6 eV, HSE06 missed 14 measured band gaps by 0.4 eV on average, nearly always too narrow, and 28 edges of absorption by as much, either way."]}, "run_times": {"this_property": ["HSE06 single point with band energies (12 atoms, 49 k-points, bands at 6 k-points): 6 s on 16 vCPUs (AMD EPYC).", "r²SCAN single point with independent-particle optics (12 atoms, 100 k-points, 50-point k-mesh for the optics, 65 bands, k·p interpolation between the k-points): 25 s on 4 vCPUs (Intel Xeon).", "r²SCAN single point with independent-particle optics (12 atoms, 100 k-points, 1 k-point for the optics, 22 empty bands): 10 s on 4 vCPUs (Intel Xeon).", "Together these used 3.9 vCPU-minutes."]}}